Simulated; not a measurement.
{"defect": "Al in place of Ti", "place": "in the electrode's outer plane at interface 1", "stack": "monoclinic HfO₂(010) between TiN(001) electrodes with 3.7 more O per nm²", "series": ["The electrode's outermost Ti site at interface 1, in a stack of monoclinic HfO₂(010) between TiN(001) electrodes with 3.7 more O per nm², by what takes it", "Al in place of Ti, in a stack of monoclinic HfO₂(010) between TiN(001) electrodes with 3.7 more O per nm², by its depth"], "model": "The clean cell has 296 atoms and an area of 107 Å², with sides of 10.6 and 10.7 Å. It repeats the electrode and the oxide with no vacuum, so it's a shorted capacitor with two interfaces, whose outer planes of metal are 21.8 Å apart. The electrode is 5 atomic planes of rock-salt TiN(001). It's strained by +2.5% and −3.0% in the plane, to fit the oxide, which has r²SCAN's lattice. The oxide has 4 O atoms beyond its formula for each interface. From interface 1 to 2, its planes of 8 cations have 12, 16, 16, 16, 16, 16, 16 and 12 O atoms before, between and after them. The learned potential PET-MAD annealed its faces from 2200 K, with springs that kept the electrode whole and the layers from mixing. r²SCAN took the lowest of 3 such stacks, tried 14 local disturbances on it (none of the last round lowered it by over 0.06 eV), and relaxed its atoms and period. It is one model, and a real interface has many structures. ", "method": "Plane-wave PAW DFT, with waves that fade out about a cutoff of 510 eV and end at 561, a shifted 2×2×1 k-mesh and 0.2 eV of Gaussian smearing, extrapolated to none. The meta-GGA r²SCAN relaxed all the atoms. The screened hybrid HSE06, the meta-GGA LAK and the GGA PBEsol are single points on its structures. Each functional's last run had a search for lower electronic states, and a free spin unless a note says otherwise. A hybrid gives the oxide the widest gap of these, and is the least suited to the metal. The learned potential PET-MAD relaxed 11 starts at this site. r²SCAN relaxed 2 of the resulting forms. Before r²SCAN's lowest form was chosen, another learned potential relaxed 64 distortions of the best so far, which gave no new form to try. The lattice is the clean stack's. Every formation energy includes r²SCAN's step to a 4×4×1 mesh, which is −0.04 eV. The oxide's band edges are its bulk's in the same functional, lined up by the potential at its inner atoms. The cell is neutral, so any charge on the defect comes from the electrodes, whose Fermi level sets it. Every value is for this cell's 9.4 × 10¹³ defects per cm², with no correction to a lone defect. Inside the oxide that density favours smaller charges, lowers a positive defect's levels and raises a negative one's. No value has vibrations or temperature.", "known_errors": "Against 10 measured barriers for electrons, in stacks with stoichiometric interfaces, HSE06 was 1.34 eV off on average (42% of their size), mostly too low. That failed our check, as it did no better between like cases than predicting no change. Against 8 measured barriers for electrons, in stacks with oxidised interfaces, HSE06 was 0.80 eV off on average (25% of their size), mostly too low. That failed our check, as it did no better between like cases than predicting no change. A defect's shift of the barrier had the measured sign in 9 of 9 cases in HSE06, as a median over sites, though 7 of those medians were under 0.1 eV. No formation energy or size of a shift was checked. Where this model's barriers differ from a real gate's, a defect inside the oxide can take another charge there, and its energy differs by about its charge times that. In r²SCAN, doubling the cell's area (at one k-point) lowered the formation energies of charged defects inside the oxide by 0.07 to 0.21 eV in HfO₂ (four cases, averaging 3.5% of their mean size) and by 0.4 to 0.5 eV in SiO₂ (three, 23%). It moved two in amorphous Al₂O₃ by −0.1 and +0.7 eV, the second of which had rebuilt the small cell's glass, and two at an interface by up to 0.06 eV. A harder search, from other random starts, agreed within 0.02 eV in 22 of 23 sampled cases, and lowered one O vacancy in a glass by 1.4 eV (23%). Both used only PET-MAD. Further starts from another learned potential lowered 5 of 50 cases by over 0.1 eV, by a median of 0.4 eV (19%) and up to 4.8, and the method says whether this case had those. No search annealed, so a lower form can still be missed, above all in a glass.", "conventions": "A formation energy exchanges atoms with fcc Al and hcp Ti. A solid element has its r²SCAN structure and no spin, and a hybrid's energy for a metal is a doubtful zero. Edges and peaks count from the Fermi level, and the near atoms' places from the defect, with z rising through the oxide from interface 1 to 2. The barrier runs from the Fermi level to the oxide's conduction edge. The bands' shift fades towards a far electrode because the two are shorted. The barrier's shift follows that of the bands back to the nearer interface, and a positive one raises the electrode's effective work function.", "the_site_in_the_clean_stack_in_r²SCAN": [{"atom": "Ti118", "bonds_angstrom": ["O 1.98", "N 2.06", "N 2.08", "N 2.12", "N 2.15", "N 2.19"], "bader_charge": 2.02}], "formation_energy_eV": {"HSE06": 1.41, "LAK": 1.39, "r²SCAN": 1.42, "PBEsol": 1.55}, "electron_barrier_of_the_clean_interface_eV": {"HSE06": 1.96, "LAK": 1.81, "r²SCAN": 1.71, "PBEsol": 1.47}, "shift_of_that_barrier_eV": {"HSE06": 0.0, "LAK": 0.0, "r²SCAN": 0.0, "PBEsol": 0.0}, "agreement_of_the_functionals": {"formation_energy": "the same sign in all, with a spread of 0.16 eV, or 11% of its mean size", "shift_of_the_barrier": "within 0.02 eV of zero in all, with a spread of 0.00 eV"}, "relaxed_structure": {"r²SCAN": {"bonds_angstrom": {"Al297": {"O123": 1.84, "N102": 2.03, "N106": 2.03, "N107": 2.08, "N116": 2.18, "N88": 2.28}}, "largest_move_of_a_host_atom_angstrom": {"within 5 Å": 0.06, "beyond": 0.02}, "near_atoms_angstrom": {"Al297": [0.0, 0.0, 0.0], "O123": [0.26, 0.0, 1.82], "N102": [1.95, -0.48, -0.29], "N106": [0.21, 2.01, -0.26], "N107": [-2.05, 0.27, -0.23], "N116": [-0.36, -2.14, -0.2], "N88": [-0.07, -0.1, -2.27], "Ti105": [2.33, 1.68, -0.14], "Ti119": [-2.33, -1.77, -0.03], "Ti111": [-1.89, 2.35, -0.13], "Ti91": [0.23, 2.0, -2.33], "Ti87": [1.96, -0.5, -2.33], "Ti114": [1.63, -2.68, -0.14], "Ti92": [-2.11, 0.28, -2.32], "Ti95": [-0.39, -2.19, -2.32], "Hf130": [-0.19, -1.79, 2.7], "O292": [-2.13, -2.01, 1.89]}}}, "other_minima_without_the_electronic_search": {"r²SCAN": [{"eV_higher": 0.88, "bonded_to": "two N, two O and one Ti"}]}, "electrons": {"HSE06": {"oxide_edges_nearest_the_defect_in_the_clean_stack_eV": {"valence": -3.72, "conduction": 1.96}, "bader_charges": {"Al297": 2.53, "O123": -1.49, "N102": -1.83, "N106": -1.85, "N107": -1.83, "N116": -1.83, "N88": -1.88}, "their_changes_from_the_clean_stack": {"O123": -0.14, "N102": -0.13, "N106": -0.13, "N107": -0.11, "N116": -0.08, "N88": -0.03}, "spin_on_the_near_atoms_muB": 0.0, "shift_of_the_oxide's_bands_eV_by_distance_from_that_interface": {"4 Å": 0.0, "8 Å": -0.01, "11 Å": -0.01, "14 Å": -0.01, "17 Å": -0.01}}, "LAK": {"oxide_edges_nearest_the_defect_in_the_clean_stack_eV": {"valence": -2.99, "conduction": 1.81}, "bader_charges": {"Al297": 2.55, "O123": -1.49, "N102": -1.84, "N106": -1.86, "N107": -1.84, "N116": -1.84, "N88": -1.9}, "their_changes_from_the_clean_stack": {"O123": -0.15, "N102": -0.13, "N106": -0.13, "N107": -0.11, "N116": -0.08, "N88": -0.03}, "spin_on_the_near_atoms_muB": 0.0, "shift_of_the_oxide's_bands_eV_by_distance_from_that_interface": {"4 Å": 0.0, "8 Å": -0.01, "11 Å": -0.01, "14 Å": -0.01, "17 Å": -0.01}}, "r²SCAN": {"oxide_edges_nearest_the_defect_in_the_clean_stack_eV": {"valence": -2.87, "conduction": 1.71}, "bader_charges": {"Al297": 2.54, "O123": -1.47, "N102": -1.79, "N106": -1.81, "N107": -1.8, "N116": -1.8, "N88": -1.84}, "their_changes_from_the_clean_stack": {"O123": -0.15, "N102": -0.14, "N106": -0.14, "N107": -0.12, "N116": -0.09, "N88": -0.03}, "spin_on_the_near_atoms_muB": 0.0, "shift_of_the_oxide's_bands_eV_by_distance_from_that_interface": {"4 Å": 0.0, "8 Å": -0.01, "11 Å": -0.01, "14 Å": -0.01, "17 Å": -0.01}}, "PBEsol": {"oxide_edges_nearest_the_defect_in_the_clean_stack_eV": {"valence": -2.5, "conduction": 1.47}, "bader_charges": {"Al297": 2.48, "O123": -1.42, "N102": -1.71, "N106": -1.73, "N107": -1.71, "N116": -1.71, "N88": -1.75}, "their_changes_from_the_clean_stack": {"O123": -0.16, "N102": -0.15, "N106": -0.15, "N107": -0.13, "N116": -0.09, "N88": -0.04}, "spin_on_the_near_atoms_muB": 0.0, "shift_of_the_oxide's_bands_eV_by_distance_from_that_interface": {"4 Å": 0.0, "8 Å": -0.01, "11 Å": -0.01, "14 Å": -0.01, "17 Å": -0.01}}}, "run_times": ["search of the defect's forms with the learned potential PET-MAD (296 atoms): 254 s on 16 vCPUs (AMD EPYC).", "relaxation with r²SCAN, 3 runs (296 atoms): 136 to 338 s each on 16 vCPUs (AMD EPYC).", "single point with r²SCAN, 4 runs (296 atoms): 256 to 941 s each on 32 vCPUs (AMD EPYC).", "relaxations with a learned potential, and not DFT (296 atoms): 10 s on one shared H100.", "single point with HSE06, 2 runs (296 atoms): 221 to 254 s each on one H100.", "single point with LAK, 2 runs (296 atoms): 731 to 899 s each on 32 vCPUs (AMD EPYC).", "single point with PBEsol, 2 runs (296 atoms): 474 to 554 s each on 32 vCPUs (AMD EPYC)."]}